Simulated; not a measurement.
{"formula": "Nb4FeGe3", "space_group": "I4/mcm", "property": "electric field gradients and quadrupole couplings", "method": {"name": "r²SCAN", "program": "dft", "known_error": "In our tests on 74 crystals, none a known magnet or with a U, 83 quadrupole couplings lay typically 10% from the measured ones, but small ones can be far off, and in four salts with nearly degenerate d orbitals Fe's Mössbauer splittings were mostly 1.6 to 3 times too large."}, "notes": ["The gradients are for atoms at rest. Vzz is the tensor's principal value of largest size. A coupling is the size of eQVzz/h, for the isotope's tabulated quadrupole moment Q (Stone, IAEA, INDC(NDS)-0833, 2021). A site's number counts its element's sites in the structure's order.", "The gradients are those of the magnetic state, whose order, uneven filling of the orbitals or slight distortion can give a site a gradient or an asymmetry that the structure's symmetry forbids. Where it makes a site's atoms differ, the largest is given. An NQR line leaves out the hyperfine field of that order, which would split it.", "The remaining notes are on the crystal's structure and ground state.", "r²SCAN puts the magnetic metals Cr, Fe and Co too low in energy beside many of their compounds, so one that has been made can seem unstable, most of all where that element is among its competing phases.", "r²SCAN can give a metal moments that are too large, or that the real one lacks, and can choose the wrong order."], "caution": "Some of these results are doubtful; see the notes after them.", "values": {"sites": {"Nb": {"Vzz_1e21_V_per_m2": 3.59, "asymmetry": 0.15, "Vzz_axis": "at right angles to c", "isotope": "93Nb", "quadrupole_coupling_size_MHz": 27.8, "highest_NQR_line_MHz": 4.63}, "Fe": {"Vzz_1e21_V_per_m2": -4.97, "asymmetry": 0.0}, "Ge1": {"Vzz_1e21_V_per_m2": 10.5, "asymmetry": 0.0, "isotope": "73Ge", "quadrupole_coupling_size_MHz": 49.9, "highest_NQR_line_MHz": 8.32}, "Ge2": {"Vzz_1e21_V_per_m2": 4.56, "asymmetry": 0.4, "isotope": "73Ge", "quadrupole_coupling_size_MHz": 21.6, "highest_NQR_line_MHz": 3.56}}}, "structure": {"cell": {"a": 10.1, "c": 4.979}, "sites": [["Nb", "16k", 0.0819, 0.2204, 0], ["Fe", "4b", 0, 0.5, 0.25], ["Ge", "4a", 0, 0, 0.25], ["Ge", "8h", 0.1554, 0.6554, 0]], "relaxed_in": "r²SCAN", "starting_structure": "a calculated one from the Alexandria database"}, "ground_state": {"method": "r²SCAN", "program": "dft", "energy_above_hull_meV_per_atom": 17, "magnetic_order": "ferromagnetic", "kind_of_order_is_decided_in_this_method": false}, "notes_on_the_results": {"notes": ["Among the atoms of Nb, Vzz lies along 4 different directions.", "By Löwdin's projections, Nb's d orbitals hold 4.40 electrons, and dxy + dx²−y² − (dxz + dyz)/2 − dz² is +0.09, with z along the axis of Vzz. These counts move charge from anions to cations, so they compare only between sites with like neighbours, and to about 0.03 electron. A positive imbalance makes Vzz more positive, but uneven p orbitals, which aren't counted, often outweigh it.", "At Fe, Ge1 and Ge2, a coarser mesh of k-points may change the gradient by up to a quarter, or by 0.04 × 10²¹ V/m² where it is small.", "The remaining notes are on the crystal's structure and ground state.", "The magnetic order is undecided, since the lowest states are too close to rank with confidence."]}, "run_times": {"this_property": ["r²SCAN single point with electric field gradients, 2 runs (16 atoms, spin-polarised): 40 s (360 k-points) and 81 s (1,029 k-points) on 16 vCPUs (AMD EPYC).", "r²SCAN single point (16 atoms, 360 k-points, spin-polarised): 53 s on 16 vCPUs (AMD EPYC).", "Together these used 46 vCPU-minutes."]}}